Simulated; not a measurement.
{"formula": "C18H6Ca3O12", "space_group": "R-3", "property": "spin–orbit splittings at the band edges", "method": {"name": "r²SCAN with spin–orbit coupling", "program": "dft", "known_error": "In our tests on 11 semiconductors with no atom heavier than tellurium, r²SCAN's split-off energies were typically 5% under the measured ones (in Carrier and Wei, arXiv:cond-mat/0403409), while its gaps are usually too narrow, and its spin splittings have had only one test against measurement (Sakano et al., arXiv:1205.3005)."}, "notes": ["The bands, and so the gap, were made self-consistent with spin–orbit coupling, with no atom moved.", "The crystal has an inversion, which with time reversal keeps every level twofold, so no band's spins are split.", "Coordinates of k are in the reciprocal axes of the conventional cell.", "The remaining notes are on the crystal's structure and ground state.", "The gap in r²SCAN+rVV10 is typically 20 to 30% too narrow, by our tests."], "structure": {"cell": {"a": 8.981, "c": 18.837}, "sites": [["Ca", "3a", 0, 0, 0], ["Ca", "6c", 0, 0, 0.1757], ["H", "18f", 0.0162, 0.2832, 0.4117], ["C", "18f", 0.0037, 0.3559, 0.2471], ["C", "18f", 0.009, 0.1591, 0.409], ["C", "18f", 0.0091, 0.1597, 0.5906], ["O", "18f", 0.0005, 0.2182, 0.234], ["O", "18f", 0.0367, 0.8338, 0.0832]], "relaxed_in": "r²SCAN+rVV10", "starting_structure": "a measured one from the Crystallography Open Database"}, "values": {"r²SCAN_gap_without_the_coupling_eV": 3.73, "r²SCAN_gap_with_the_coupling_eV": 3.73, "valence_top_at": "zone-boundary point k = (0.5, 0, 0.5)", "conduction_bottom_at": "near k = (0.17, 0.29, 0.5)", "valence_spin_splitting_meV": 0, "valence_spin_splitting_coefficient_α_eV_Å": 0, "conduction_spin_splitting_meV": 0, "conduction_spin_splitting_coefficient_α_eV_Å": 0}, "ground_state": {"method": "r²SCAN+rVV10", "program": "dft", "energy_above_hull_meV_per_atom": 171, "magnetic_order": "none"}, "notes_on_the_results": {"notes": ["Without the coupling, neither edge is a threefold level that lies clear of the other bands, so no split-off energy is given."]}, "run_times": {"this_property": ["r²SCAN single point (39 atoms, 3×3×3 k-mesh): 11 s on 4 vCPUs (AMD EPYC).", "r²SCAN single point (39 atoms, 98 k-points): 10 s on 16 vCPUs (AMD EPYC).", "r²SCAN single point with band energies, 3 runs (39 atoms, 3×3×3 k-mesh): from 10 s (bands at 15 k-points) to 14 s (bands at 61 k-points) on 16 vCPUs (AMD EPYC), summing to 37 s.", "r²SCAN+SOC single point with band energies (39 atoms, 3×3×3 k-mesh, with a search for the band edges over many further k-points): 16 s on 16 vCPUs (AMD EPYC).", "Together these used 18 vCPU-minutes."]}}